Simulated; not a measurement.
{"formula": "CuSn3As4", "space_group": "Pmn2_1", "property": "electric field gradients and quadrupole couplings", "method": {"name": "r²SCAN+rVV10", "program": "dft", "known_error": "In our tests on 74 crystals, 83 quadrupole couplings of various elements lay typically 10% from the measured ones, and within 25% four times in five, though small ones can be far off."}, "notes": ["The gradients are for atoms at rest. Vzz is the tensor's principal value of largest size. A coupling is the size of eQVzz/h, for the isotope's tabulated quadrupole moment Q (Stone, IAEA, INDC(NDS)-0833, 2021). A site's number counts its element's sites in the structure's order.", "Spin–orbit coupling is left out, which can move the gradients at and beside Sn. In our tests it moved some heavy elements' by next to nothing, and Bi's in Bi₂Se₃ by over half."], "values": {"sites": {"Cu": {"Vzz_1e21_V_per_m2": -1.54, "asymmetry": 0.4, "Vzz_axis": "at 19° to its shortest bond (to As)", "isotope": "63Cu", "quadrupole_coupling_size_MHz": 8.22, "highest_NQR_line_MHz": 4.22}, "Sn1": {"Vzz_1e21_V_per_m2": -0.58, "asymmetry": 0.17}, "Sn2": {"Vzz_1e21_V_per_m2": -2.58, "asymmetry": 0.75}, "As1": {"Vzz_1e21_V_per_m2": -15.2, "asymmetry": 0.49, "isotope": "75As", "quadrupole_coupling_size_MHz": 114, "highest_NQR_line_MHz": 59.5}, "As2": {"Vzz_1e21_V_per_m2": -14.5, "asymmetry": 0.54, "isotope": "75As", "quadrupole_coupling_size_MHz": 109, "highest_NQR_line_MHz": 57.2}, "As3": {"Vzz_1e21_V_per_m2": -8.76, "asymmetry": 0.25, "isotope": "75As", "quadrupole_coupling_size_MHz": 65.8, "highest_NQR_line_MHz": 33.3}}}, "structure": {"cell": {"a": 8.894, "b": 6.991, "c": 6.755}, "sites": [["Cu", "2a", 0, 0.1741, 0], ["Sn", "2a", 0, 0.8147, 0.4931], ["Sn", "4b", 0.2492, 0.3257, 0.492], ["As", "2a", 0, 0.1695, 0.3492], ["As", "2a", 0, 0.8538, 0.886], ["As", "4b", 0.226, 0.313, 0.8833]], "relaxed_in": "r²SCAN+rVV10", "starting_structure": "a calculated one from the Alexandria database"}, "ground_state": {"method": "r²SCAN+rVV10", "program": "dft", "energy_above_hull_meV_per_atom": 68, "magnetic_order": "none"}, "notes_on_the_results": {"notes": ["By Löwdin's projections, Cu's d orbitals hold 9.75 electrons, and dxy + dx²−y² − (dxz + dyz)/2 − dz² is −0.01, with z along the axis of Vzz. These counts move charge from anions to cations, so they compare only between sites with like neighbours, and to about 0.03 electron. A positive imbalance makes Vzz more positive, but uneven p orbitals, which aren't counted, often outweigh it.", "At Sn1, Sn2, As1, As2 and As3, a coarser mesh of k-points may change the gradient by up to a quarter, or by 0.04 × 10²¹ V/m² where it is small."]}, "run_times": {"this_property": ["r²SCAN+rVV10 single point with electric field gradients, 2 runs (16 atoms): 52 s (200 k-points) and 1.7 min (480 k-points) on 16 vCPUs (Intel Xeon).", "r²SCAN+rVV10 single point (16 atoms, 200 k-points): 68 s on 16 vCPUs (Intel Xeon).", "Together these used 59 vCPU-minutes."]}}